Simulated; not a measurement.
{"formula": "Ba8PtAu2", "space_group": "C2/m", "property": "surface energy and work function", "of": {"face": "(2 2 1)", "termination": "Ba, with Au at 2.58 Å, Ba at 2.71 Å, Ba at 2.83 Å and Ba at 3.04 Å beneath it as cut"}, "method": {"name": "r²SCAN on a slab", "program": "dft"}, "notes": ["The cut isn't flat, but goes round some atoms.", "The cut breaks 6.2 Ba–Au (3.39 to 3.55 Å) and 0.6 Ba–Ba (3.98 Å) bonds per nm², for the two new faces together.", "The slab is bare and stoichiometric. A learned potential (PET-OMat) chose its cut and starting positions, from which r²SCAN relaxed it, with its middle held.", "The values leave out spin–orbit coupling."], "caution": "Some of these results are doubtful; see the notes after them.", "values": {"surface_energy_J_per_m2": null, "work_function_eV": null}, "structure": {"cell": {"a": 13.994, "b": 10.21, "c": 7.926, "beta": 108.41}, "sites": [["Ba", "4i", 0.1355, 0, 0.7549], ["Ba", "4i", 0.4249, 0, 0.2409], ["Ba", "8j", 0.1435, 0.2045, 0.2501], ["Pt", "2a", 0, 0, 0], ["Au", "4i", 0.3111, 0, 0.5445]], "relaxed_in": "r²SCAN", "starting_structure": "a calculated one from the Alexandria database", "slab": {"atoms": 44, "thickness_A": 13.2, "surface_cell": {"a": 8.66, "b": 18.86, "gamma": 84.0}}}, "ground_state": {"method": "r²SCAN", "program": "dft", "energy_above_hull_meV_per_atom": 25, "magnetic_order": "none"}, "notes_on_the_results": {"notes": ["More than 3.5 Å below the face, neighbouring atoms move 0.6 Å against each other as the slab relaxes, so it may no longer be a piece of this crystal. So its figures are unreliable, and none is given as a value."], "on_the_method": {"known_error": "None applies, since it gives no value."}}, "run_times": {"this_property": ["The learned potential PET-OMat, first guess at the structure, which DFT may not use (11 atoms): 12 s on 4 vCPUs (Intel Xeon).", "The learned potential PET-OMat, screening and relaxations of candidate slabs, 4 runs (at most 112 atoms): from 52 s (1 face) to 6.8 min (14 faces) on 16 vCPUs (AMD EPYC), summing to 11 min.", "r²SCAN relaxation in a fixed cell, 4 runs (cell with vacuum): from 40 s (22 atoms, 25 k-points, 4 steps) to 7.2 min (44 atoms, 10 k-points, 8 steps) on 16 vCPUs, summing to 12 min.", "r²SCAN single point, 7 runs: from 34 s (11 atoms, 420 k-points) to 2.6 min (44 atoms, 21 k-points, cell with vacuum) on 16 vCPUs, summing to 8.6 min.", "Together these used 8.2 vCPU-hours.", "These runs were for 4 cuts of its faces together."]}}